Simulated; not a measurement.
{"formula": "Mg2Ge", "space_group": "Fm-3m", "property": "relaxed structure and ground state", "method": {"name": "rVV10", "program": "VASP 6.6.1", "in_general": "The crystal is relaxed with density functional theory in VASP, a plane-wave PAW code, using rVV10, a nonlocal van der Waals functional, with spin. DFT starts from a learned potential's guess (PET-MAD or PET-OMat) where that lies near the starting structure, and from the starting structure too where the guess goes far. A few collinear magnetic orders are tried wherever a moment survives, and the relaxation keeps the starting symmetry unless such an order lowers it. All this is at 0 K, for perfectly ordered crystals, without zero-point energy, spin–orbit coupling or a Hubbard U. VASP gives the energies, forces and stresses, and our own optimiser moves the atoms and the cell, with the stress corrected for the finite cutoff."}, "structure": {"cell": {"a": 6.432}, "sites": [["Mg", "8c", 0.25, 0.25, 0.25], ["Ge", "4a", 0, 0, 0]], "relaxed_in": "rVV10", "starting_structure": "a measured one from the Crystallography Open Database", "before_relaxation": {"space_group": "Fm-3m", "cell": {"a": 6.378}, "sites": [["Mg", "8c", 0.25, 0.25, 0.25], ["Ge", "4a", 0, 0, 0]]}}, "values": {"volume_Å3_per_atom": 22.17, "density_g_per_cm3": 3.03, "formation_energy_eV_per_atom": -0.25, "band_gap_eV": 0.24, "least_direct_gap_eV": 0.82, "magnetic_order": "none"}, "measured": ["Measured at an unlisted temperature: a = 6.378 Å (Wyckoff, Crystal Structures, volume 1, 1963; COD 9009014). That cell is probably in the old kX units, and so may be 0.2% too short. The relaxed volume is 2.6% larger."], "notes_on_the_results": {"notes": ["Relaxed Mg₂Ge: space group Fm-3m, 3 atoms in the primitive cell, 22.17 Å³ per atom, 3.03 g/cm³", "Neighbours: Mg has 4 Ge at 2.78 Å and 6 Mg at 3.22 Å. Ge has 8 Mg at 2.78 Å [cube].", "Formation energy: −0.250 eV per atom, from hcp Mg (space group P6_3/mmc) and Ge (space group Fd-3m).", "Magnetism: no moments survive from a start with parallel spins.", "Band gap (rVV10): 0.24 eV, indirect, from Γ to X. The least direct gap is 0.82 eV, at Γ."]}, "run_times": {"this_calculation": ["The learned potential PET-MAD, first guess at the structure, which DFT may not use (3 atoms): 15 s on 4 vCPUs (AMD EPYC).", "VASP, rVV10 single point, 2 runs (3 atoms): 13 s (4×4×4 k-mesh, spin-polarised, light settings) and 16 s (7×7×7 k-mesh) on 16 vCPUs (AMD EPYC).", "The learned potential PET-OMat, finite-difference Hessian to precondition DFT's relaxation (3 atoms): 11 s on 4 vCPUs (AMD EPYC).", "VASP, rVV10 relaxation (3 atoms, 5×5×5 k-mesh, 5 steps): 40 s on 16 vCPUs (AMD EPYC).", "VASP, rVV10 single point with band energies (3 atoms, 7×7×7 k-mesh, bands at 118 k-points): 40 s on 16 vCPUs (AMD EPYC).", "Together these used 31 vCPU-minutes."]}}